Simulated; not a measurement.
{"property": "hyperfine couplings of a paramagnetic defect, as ESR and ENDOR would see them", "host": "zinc-blende GaP", "formula": "GaP", "defect": "O on a site of P", "symbol": "O_P", "charge": 0, "spin_S": "1/2", "method": "Every coupling is calculated by DFT, and not measured, in the plane-wave PAW program VASP 6.6.1 (a patched build), with the tensors as in Szász, Hornos, Marsman and Gali (Phys. Rev. B 88, 075202). Each is under its method's name: the screened hybrid HSE06; DD-PBE0, an unscreened hybrid with a share of 1/ε∞ = 0.107 of exact exchange (with ε∞ from r²SCAN in our DFT code); the meta-GGA r²SCAN; or the GGA PBEsol. With less exact exchange a trapped carrier tends to spread further. The cell has 216 sites, on r²SCAN's lattice from our DFT code, with one mean-value k-point, a cutoff of 400 eV and the PAW files Ga_GW, O and P_GW. The starting structure and the spin came from an earlier search over sites, shapes and spins, in r²SCAN and HSE06 in our DFT code. HSE06 relaxed it at that spin, aiming at forces under 0.05 eV/Å. Each method was then made self-consistent at that one structure and spin, from HSE06's orbitals. To show the one k-point's error, which is probably smaller in the hybrids, PBEsol was also run on a 2×2×2 Monkhorst–Pack mesh. The contact term includes VASP's perturbative term for the core's polarisation at O, which VASP finds with a GGA's potential in every method. It leaves out the frozen core's polarisation at Ga and P. No quadrupole coupling is given for Ga, as the field gradient there depends too much on the PAW file or on spin–orbit coupling. The calculation is scalar-relativistic, with no spin–orbit coupling, and so has no g shift and no orbital term. It has no vibrations either. Nuclear spins, moments and abundances are from EasySpin's table, after Stone (IAEA INDC(NDS)-0658 and 0650).", "lab_check": "For nuclei other than transition-metal guests' own, the method passed its check against 73 measured couplings of 45 centres: HSE06's median error in a coupling's size was 7%, with 65 within 30%. DD-PBE0's was 7%, r²SCAN's 10% and PBEsol's 19%. HSE06's median error in 16 measured quadrupole couplings' sizes was 8%, and 58 of 71 centres had the point group of their source's model. Signs weren't checked, and many of the measured values were read from abstracts or from others' tables. Another 8 measured centres have no finished calculation.", "known_error": "In tests in HSE06 on a few centres, the largest coupling of the atom with the most spin changed by up to 7% in a cell twice as large (5 centres, in SiC, AlN, Si₃N₄ and HfO₂), by up to 3% with a higher cutoff and finer grids (9 centres), and by under 1% when relaxed further (10). In the first two of those tests, weaker couplings changed by up to 11% and 6%. All of those were at the Γ point. For five more centres in smaller cells of InGaZnO₄, In₂O₃ and ZnO, three of them at a mean-value point, the higher cutoff and finer grids changed none by over 4%. In narrower gaps the spin reaches further, and the errors are larger: for Se⁺ in Si, in PBEsol, 512 sites on a mesh changed the nearest Si's coupling by about 20%, and a weaker one by over a factor of two. Each PAW file was tested on a few small radicals or free ions, against all-electron X2C in PySCF in the same functional, with the coupling's operator by our own code. Each isotope below has VASP's error in a for the worst test with s-like spin, and for the worst with pure p or d spin, whose a comes from polarisation alone, where there was such a test. Those errors are percentages of the all-electron HSE06 value, and a positive one lies on the side away from zero. With p or d spin, much of r²SCAN's and PBEsol's difference from HSE06 in a is this error in the core's treatment, so b and the atoms' spins compare the functionals more fairly. The field gradients weren't tested in that way. Quadrupole couplings of B, Zn, Ga, Ge and In may be somewhat off. Searching 61 defects again, with three times the random moves, found a lower state at 7 of their 183 stable charges (4%).", "definitions": "Couplings are for H = S·A·I, with the state's whole spin S, and include the sign of the isotope's magnetic moment. The isotropic part a is the contact term. The axial part b is half of the dipolar principal value of largest size, so an axial tensor has a + 2b along its axis and a − b across it. At g = 2, 28.0 MHz splits a line by 1 mT. Vzz is the electric field gradient's principal value of largest size, and η is |Vxx − Vyy|/|Vzz|. In the methods other than HSE06, b and Vzz are from the principal values whose axes lie nearest to HSE06's. An atom's spin is the net spin, in electrons, of all the space that is nearer to it than to any other atom, so a vacancy's is shared among its neighbours. The parts by angular momentum are those within its PAW sphere, which misses much of a diffuse orbital and can take in some of a neighbour's. Places are in Å from the defect's middle. They and the axes are in the Cartesian frame of the primitive cell below. A small v is a vacancy.", "structure_in_HSE06": {"in_words": "One O lies 0.54 Å from a 4-fold site of P, with 3 Ga at 2.00 Å.", "atoms_as_element_x_y_z_spin": ["O 0.00 0.00 0.00 0.10", "Ga 0.96 -0.96 1.46 0.03", "Ga -1.46 -0.96 -0.97 0.03", "Ga 0.96 1.46 -0.96 0.03", "Ga -1.68 1.68 1.68 0.39"]}, "spin_on_all_atoms_by_element": {"HSE06": {"Ga": 0.61, "O": 0.1, "P": 0.29}, "DD-PBE0": {"Ga": 0.58, "O": 0.1, "P": 0.32}, "r²SCAN": {"Ga": 0.59, "O": 0.1, "P": 0.31}, "PBEsol": {"Ga": 0.57, "O": 0.1, "P": 0.33}, "PBEsol on the mesh": {"Ga": 0.56, "O": 0.1, "P": 0.33}}, "isotopes": {"¹⁷O": {"I": "5/2", "γ/2π_MHz/T": -5.774, "Q_barn": -0.0256, "natural_abundance_percent": 0.038, "tests_on_radicals": {"with s-like spin": {"all_electron_a_in_HSE06_MHz": -275, "VASP's_error_percent": {"HSE06": 3, "r²SCAN": 15, "PBEsol": 6}}, "with pure p spin": {"all_electron_a_in_HSE06_MHz": -58.8, "VASP's_error_percent": {"HSE06": 5, "r²SCAN": 69, "PBEsol": 19}}, "VASP's_error_in_b_in_HSE06_percent": 2}}, "⁶⁹Ga": {"I": "3/2", "γ/2π_MHz/T": 10.248, "Q_barn": 0.171, "natural_abundance_percent": 60.108, "tests_on_radicals": {"with s-like spin": {"all_electron_a_in_HSE06_MHz": 1783, "VASP's_error_percent": {"HSE06": 1, "r²SCAN": -4, "PBEsol": 1}}, "with pure p spin": {"all_electron_a_in_HSE06_MHz": -310, "VASP's_error_percent": {"HSE06": 6, "r²SCAN": 39, "PBEsol": 2}}, "VASP's_error_in_b_in_HSE06_percent": 3}}, "³¹P": {"I": "1/2", "γ/2π_MHz/T": 17.251, "natural_abundance_percent": 100.0, "tests_on_radicals": {"with s-like spin": {"all_electron_a_in_HSE06_MHz": 1159, "VASP's_error_percent": {"HSE06": 2, "r²SCAN": -4, "PBEsol": 3}}, "with pure p spin": {"all_electron_a_in_HSE06_MHz": 131, "VASP's_error_percent": {"HSE06": 14, "r²SCAN": -21, "PBEsol": 31}}, "VASP's_error_in_b_in_HSE06_percent": -1}}}, "about_the_shells": "No symmetry was imposed on the runs. The approximate point group has those of the crystal's operations that keep the nearby atoms within 0.07 Å (0.2 Å in a flexible network, if its bonds match), and the main spins and their couplings within 15%, in HSE06 or on a mesh if one was run. Spins and tensors are averaged over it, since the supercell and its k-point often have less symmetry than the defect. Where they split like nuclei by more than that, the group found is too low. A shell is the nuclei of one element that lie about as far from the defect's middle and whose principal values match within about 5% of the largest, by symmetry or by chance. Its values are their mean, and its place, neighbours and axis are those of one of them. Only the defect's own atoms, those with the most spin and the most strongly coupled are given, and none that lies nearly as close to the defect's image in the next cell. The values are for one frozen structure, whose spin can be gathered on fewer atoms than ESR finds. A real centre that hops or tunnels between like distortions shows their average, and one on another of the host's sites may differ.", "approximate_point_group": "C3v", "shells": [{"nucleus": "¹⁷O", "count": 1, "role": "the defect's own", "place_Å": "0.00 0.00 0.00", "from_the_nearest_atom_with_the_most_spin_Å": 2.9, "neighbours": "3 Ga at 2.00 Å", "spin_on_each_atom": {"HSE06": 0.099, "DD-PBE0": 0.099, "r²SCAN": 0.099, "PBEsol": 0.099, "PBEsol on the mesh": 0.101}, "spin_in_its_sphere_in_HSE06": {"s": 0.02, "p": 0.029}, "isotropic_a_MHz": {"HSE06": -183, "DD-PBE0": -190, "r²SCAN": -180, "PBEsol": -195, "PBEsol on the mesh": -196}, "core's_part_of_a_in_HSE06_MHz": 1.34, "axial_b_MHz": {"HSE06": -6.97, "DD-PBE0": -6.69, "r²SCAN": -7.33, "PBEsol": -6.04, "PBEsol on the mesh": -6.35}, "principal_values_in_HSE06_MHz": [-197, -177, -177], "axis_of_b_in_HSE06": "-0.58 0.58 0.58", "quadrupole_coupling_eQVzz/h_MHz": {"HSE06": 6.73, "DD-PBE0": 6.38, "r²SCAN": 6.45, "PBEsol": 5.95, "PBEsol on the mesh": 5.92}, "η_in_HSE06": 0.0}, {"nucleus": "⁶⁹Ga", "count": 1, "role": "the one with the most spin in HSE06", "place_Å": "-1.68 1.68 1.68", "neighbours": "3 P at 2.36 Å", "spin_on_each_atom": {"HSE06": 0.387, "DD-PBE0": 0.349, "r²SCAN": 0.377, "PBEsol": 0.303, "PBEsol on the mesh": 0.302}, "spin_in_its_sphere_in_HSE06": {"s": 0.106, "p": 0.201, "d": -0.002}, "isotropic_a_MHz": {"HSE06": 1662, "DD-PBE0": 1468, "r²SCAN": 1628, "PBEsol": 1204, "PBEsol on the mesh": 1192}, "axial_b_MHz": {"HSE06": 80.9, "DD-PBE0": 74.0, "r²SCAN": 81.2, "PBEsol": 64.6, "PBEsol on the mesh": 64.5}, "principal_values_in_HSE06_MHz": [1824, 1581, 1581], "axis_of_b_in_HSE06": "-0.58 0.58 0.58"}, {"nucleus": "⁶⁹Ga", "count": 3, "place_Å": "-4.42 4.42 1.69", "from_the_nearest_atom_with_the_most_spin_Å": 3.87, "neighbours": "4 P at 2.36 Å", "spin_on_each_atom": {"HSE06": 0.023, "DD-PBE0": 0.022, "r²SCAN": 0.022, "PBEsol": 0.021, "PBEsol on the mesh": 0.021}, "spin_in_its_sphere_in_HSE06": {"s": 0.007, "p": 0.01, "d": 0.004}, "isotropic_a_MHz": {"HSE06": 114, "DD-PBE0": 111, "r²SCAN": 112, "PBEsol": 102, "PBEsol on the mesh": 101}, "axial_b_MHz": {"HSE06": 5.22, "DD-PBE0": 4.86, "r²SCAN": 5.38, "PBEsol": 4.29, "PBEsol on the mesh": 4.27}, "principal_values_in_HSE06_MHz": [124, 109, 107], "axis_of_b_in_HSE06": "-0.40 0.40 0.82"}, {"nucleus": "³¹P", "count": 3, "place_Å": "-3.05 0.34 3.05", "from_the_nearest_atom_with_the_most_spin_Å": 2.36, "neighbours": "4 Ga at 2.35 to 2.36 Å", "spin_on_each_atom": {"HSE06": 0.052, "DD-PBE0": 0.051, "r²SCAN": 0.053, "PBEsol": 0.048, "PBEsol on the mesh": 0.048}, "spin_in_its_sphere_in_HSE06": {"s": 0.004, "p": 0.017, "d": 0.004}, "isotropic_a_MHz": {"HSE06": 79.7, "DD-PBE0": 69.7, "r²SCAN": 85.6, "PBEsol": 56.1, "PBEsol on the mesh": 54.0}, "axial_b_MHz": {"HSE06": 13.2, "DD-PBE0": 13.0, "r²SCAN": 13.2, "PBEsol": 11.9, "PBEsol on the mesh": 12.0}, "principal_values_in_HSE06_MHz": [106, 68.3, 64.8], "axis_of_b_in_HSE06": "-0.63 -0.44 0.63"}, {"nucleus": "⁶⁹Ga", "count": 3, "place_Å": "-1.46 -0.96 -0.97", "from_the_nearest_atom_with_the_most_spin_Å": 3.74, "neighbours": "1 O at 2.00 Å and 3 P at 2.36 to 2.40 Å", "spin_on_each_atom": {"HSE06": 0.031, "DD-PBE0": 0.034, "r²SCAN": 0.028, "PBEsol": 0.037, "PBEsol on the mesh": 0.037}, "spin_in_its_sphere_in_HSE06": {"s": 0.003, "p": 0.014}, "isotropic_a_MHz": {"HSE06": 52.9, "DD-PBE0": 73.5, "r²SCAN": 63.8, "PBEsol": 89.6, "PBEsol on the mesh": 91.7}, "axial_b_MHz": {"HSE06": 5.7, "DD-PBE0": 6.38, "r²SCAN": 5.46, "PBEsol": 6.99, "PBEsol on the mesh": 7.07}, "principal_values_in_HSE06_MHz": [64.3, 47.9, 46.6], "axis_of_b_in_HSE06": "0.55 0.59 0.59"}, {"nucleus": "³¹P", "count": 3, "place_Å": "-5.77 0.32 5.77", "from_the_nearest_atom_with_the_most_spin_Å": 5.95, "neighbours": "4 Ga at 2.36 Å", "spin_on_each_atom": {"HSE06": 0.016, "DD-PBE0": 0.017, "r²SCAN": 0.018, "PBEsol": 0.017, "PBEsol on the mesh": 0.017}, "spin_in_its_sphere_in_HSE06": {"s": 0.003, "p": 0.007}, "isotropic_a_MHz": {"HSE06": 51.8, "DD-PBE0": 52.2, "r²SCAN": 56.7, "PBEsol": 54.1, "PBEsol on the mesh": 52.7}, "axial_b_MHz": {"HSE06": 4.96, "DD-PBE0": 5.02, "r²SCAN": 5.28, "PBEsol": 4.87, "PBEsol on the mesh": 5.01}, "principal_values_in_HSE06_MHz": [61.8, 47.3, 46.4], "axis_of_b_in_HSE06": "-0.60 -0.53 0.60"}, {"nucleus": "³¹P", "count": 6, "place_Å": "-5.74 0.31 -5.11", "from_the_nearest_atom_with_the_most_spin_Å": 8.03, "neighbours": "4 Ga at 2.36 to 2.38 Å", "spin_on_each_atom": {"HSE06": 0.002, "DD-PBE0": 0.003, "r²SCAN": 0.003, "PBEsol": 0.004, "PBEsol on the mesh": 0.003}, "spin_in_its_sphere_in_HSE06": {"p": 0.001}, "isotropic_a_MHz": {"HSE06": 7.24, "DD-PBE0": 9.0, "r²SCAN": 8.4, "PBEsol": 12.0, "PBEsol on the mesh": 13.9}, "axial_b_MHz": {"HSE06": 0.71, "DD-PBE0": 0.87, "r²SCAN": 0.81, "PBEsol": 1.07, "PBEsol on the mesh": 0.93}, "principal_values_in_HSE06_MHz": [8.66, 6.56, 6.49], "axis_of_b_in_HSE06": "0.60 -0.30 0.74"}, {"nucleus": "³¹P", "count": 6, "place_Å": "-0.31 -2.33 2.95", "from_the_nearest_atom_with_the_most_spin_Å": 4.42, "neighbours": "4 Ga at 2.35 to 2.39 Å", "spin_on_each_atom": {"HSE06": 0.008, "DD-PBE0": 0.009, "r²SCAN": 0.008, "PBEsol": 0.01, "PBEsol on the mesh": 0.01}, "spin_in_its_sphere_in_HSE06": {"p": 0.003, "d": 0.001}, "isotropic_a_MHz": {"HSE06": 4.17, "DD-PBE0": 4.71, "r²SCAN": 4.18, "PBEsol": 4.74, "PBEsol on the mesh": 5.34}, "axial_b_MHz": {"HSE06": 2.13, "DD-PBE0": 2.39, "r²SCAN": 2.13, "PBEsol": 2.58, "PBEsol on the mesh": 2.47}, "principal_values_in_HSE06_MHz": [8.43, 2.12, 1.96], "axis_of_b_in_HSE06": "-0.46 -0.56 0.69"}], "agreement_between_methods": {"about": "Each is against HSE06. The overlap is 1 − Σ|s − s′|/Σ(|s| + |s′|) over all atoms, and is 1 where their spins are the same. The counts and the mean are over the shells above that have a principal value of 5 MHz or more in HSE06, and the mean is of the changes' sizes, in the principal value whose axis lies nearest to that of HSE06's largest.", "DD-PBE0": {"overlap_of_the_atoms'_spins": 0.96, "shells_with_the_same_sign_of_a": "8 of 8", "same_strongest_shell": true, "mean_change_in_the_largest_principal_value_percent": 12}, "r²SCAN": {"overlap_of_the_atoms'_spins": 0.98, "shells_with_the_same_sign_of_a": "8 of 8", "same_strongest_shell": true, "mean_change_in_the_largest_principal_value_percent": 6}, "PBEsol": {"overlap_of_the_atoms'_spins": 0.9, "shells_with_the_same_sign_of_a": "8 of 8", "same_strongest_shell": true, "mean_change_in_the_largest_principal_value_percent": 27}}, "host_crystal": {"space_group": "F-43m", "primitive_cell_Å": ["2.7260 -2.7260 0.0000", "-2.7260 0.0000 -2.7260", "2.7260 2.7260 0.0000"], "supercell_matrix": [[-3, -6, -3], [-3, 0, 3], [-3, 0, -3]], "nearest_image_Å": 16.4}, "run_times": ["a rough start in PBEsol or PBEsol+U, an HSE06 relaxation, and the couplings in HSE06 and then in the three other methods, and in PBEsol on a mesh, in VASP (216 atoms): 9,040 s on 32 vCPUs (Intel Xeon)."]}